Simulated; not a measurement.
{"material": "Ca on CdS(10-10)", "family": "semiconductors under one contact", "design": {"semiconductor": "CdS", "face": "(10-10)", "contact": "Ca"}, "name": "Ca on CdS(10-10)", "semiconductor": "CdS", "semiconductor_face": "(10-10)", "contact": "Ca", "contact_structure": "fcc", "contact_space_group": "Fm-3m", "spin": "none, so any magnetic order is left out", "terminating_element": null, "segregated_element": null, "method": "Periodic cells of alternating semiconductor and contact, each with two interfaces and its own orientation of the contact, which takes the strain. The learned potential PET-MAD chose each cell's endings and arrangement. Our DFT code then relaxed all but the semiconductor's middle in r²SCAN (PAW, 480 eV). A barrier joins r²SCAN's Fermi level to the bulk's HSE06 band edges through the electrostatic potential in that middle, with spin–orbit coupling in the valence edge. It and the interface energy are means of the cell's two interfaces. The interface energy is against the bulk semiconductor and the strained contact, whose strain energy is the learned potential's, at the chemical potentials given, which are in the middle of any range that is left free, and against the pure element for any added atoms. That with no reservoir has each cell at the potentials that favour it least, of those that the two crystals allow. A relaxation has settled once its forces are under 0.12 eV/Å and the next step promises under 0.03 eV, or once they are under 0.35 eV/Å and two steps have gained under 0.03 eV.", "check_against_measurements": {"summary": "The calculated electron barriers were compared with 84 published values, for cleanly laid metals and a few silicides on 16 semiconductors, and their difference between two semiconductors under one contact was 0.42 eV off (root mean square), or 0.38 eV without two partly finished cases. Diamond, SiC, GaN and ZnO were then set aside, as their barriers had been 0.6 to 1.2 eV off in separate checks of changing the contact, and on the other eleven it was 0.30 eV off, against 0.58 eV for predicting none, with barriers that were 0.16 eV too low on average, and nearly 0.4 eV on ZnS, ZnTe and CdTe. The difference between two contacts on one III–V crystal was worse than predicting none, and so was that between two nitrides or other such compounds on Si or Ge. On Ge, counting a later comparison, six of the seven contacts that were calculated under 0.35 eV measure 0.49 to 0.60. The ordered alloys, InAs, GaSb, AlSb, AlP, BP, BAs, BeTe, CdSe, the polar faces of CdS, compound contacts on any of these but Si and Ge, hole barriers, interface energies and the effect of changing the face are unchecked.", "properties": {"electron barrier": {"bar": "missed, with an error in a change of 0.42 eV, against a bar of 0.40 and 1.50 for predicting no change, once two partly finished cases are counted", "least_change_taken_as_resolved": "0.45 eV"}}, "failed": {"a barrier's change between two contacts on one III–V crystal": "an error in a change of 0.22 eV, against a bar of 0.40 and 0.17 for predicting no change", "a barrier's change between two nitrides or other such compounds on Si or Ge": "an error in a change of 0.36 eV, against a bar of 0.40 and 0.26 for predicting no change"}}, "notes": ["every interface is clean and at 0 K; the search lets the outer 3 to 4 Å of each crystal mix, which for a reactive metal can take up most or all of the contact, as that may be only 11 Å thick", "the search is short and can miss the lowest arrangement, and the barriers have no image lowering or band bending", "the k-mesh is shifted to leave out the zone's centre, so states at a band's very edge aren't sampled; a negative barrier means that the Fermi level lies in the band, and its size is rough", "VASP supplied the band edges' small steps from the k-mesh to the true extrema, and the spin–orbit shift"], "caution": "Some of these results are doubtful; see the notes after them.", "electron_barrier_eV": -0.26, "hole_barrier_eV": 2.42, "hse06_band_gap_eV": 2.16, "interface_energy_J_per_m2": -5.03, "interface_energy_with_no_reservoir_J_per_m2": -4.34, "values_are": "means over the cells", "cells_without_a_result": 0, "barrier_standard_error_eV": 0.14, "barrier_standard_error_is": "from the 0.14 eV by which such a contact's cells usually scatter", "chemical_potentials_against_the_elements_eV": {"Cd": -0.81, "S": -0.81, "Ca": 0.0}, "cells": [{"contact_face": "(111)", "contact_strains_percent": [5.9, -0.6], "area_angstrom2": 56.5, "formula": "Ca21Cd28S34", "electron_barrier_eV": -0.26, "hole_barrier_eV": 2.42, "interface_energy_J_per_m2": -5.03, "depth_of_the_deepest_atom_whose_bonding_differs_from_the_bulks_angstrom": 3.6, "k_mesh": [4, 4, 1], "largest_force_eV_per_angstrom": 0.081, "relaxation_settled": true, "thickest_mixed_layer_angstrom": 5.7, "contact_atoms": 21, "contact_atoms_over_3.6_angstrom_from_the_semiconductors": 4, "structure_from_the_learned_potential": {"lattice_angstrom": [[4.17, 6.778, 0.0], [-4.17, 6.778, 0.0], [-1.943, 2.189, 40.666]], "species": ["S", "S", "S", "S", "Ca", "Ca", "Ca", "Cd", "S", "S", "S", "Cd", "Cd", "Ca", "Cd", "Ca", "S", "Cd", "S", "Cd", "Cd", "S", "Cd", "S", "Cd", "S", "Cd", "S", "Cd", "S", "Cd", "S", "Cd", "S", "Cd", "S", "Cd", "S", "Cd", "S", "Cd", "S", "Cd", "S", "Cd", "S", "Cd", "S", "Cd", "S", "Cd", "S", "Cd", "Cd", "S", "S", "Ca", "Cd", "Cd", "S", "Cd", "Ca", "S", "S", "S", "Ca", "Ca", "Cd", "S", "S", "S", "Ca", "Ca", "Ca", "Ca", "Ca", "Ca", "Ca", "Ca", "Ca", "Ca", "Ca", "Ca"], "cartesian_positions_angstrom": [[-2.08, 7.18, -15.318], [1.907, 7.214, -15.234], [-0.086, 3.772, -15.239], [-0.098, 10.592, -15.2], [-2.157, 4.988, -13.574], [1.976, 4.983, -13.489], [-0.225, 8.334, -13.473], [-0.882, 1.909, -12.965], [-0.022, 12.813, -12.094], [-0.147, 5.984, -12.024], [-2.086, 9.641, -11.729], [2.027, 8.548, -10.437], [-3.58, 7.685, -10.139], [0.125, 4.129, -10.061], [-0.618, 7.758, -10.086], [-0.199, 11.01, -10.048], [-2.095, 4.236, -8.072], [2.114, 6.968, -8.05], [2.066, 4.288, -7.979], [-2.082, 6.879, -7.874], [-0.045, 3.373, -6.578], [-0.008, 0.835, -6.586], [0.017, 10.145, -6.582], [0.034, 7.61, -6.597], [0.0, 0.003, -4.214], [0.0, 11.004, -4.214], [0.0, 6.781, -4.214], [0.0, 4.226, -4.214], [2.085, 3.392, -3.01], [-2.085, 7.615, -3.01], [-2.085, 3.392, -3.01], [2.085, 7.615, -3.01], [-2.085, 6.781, -0.602], [-2.085, 4.226, -0.602], [2.085, 6.781, -0.602], [2.085, 4.226, -0.602], [0.0, 10.169, 0.602], [0.0, 7.615, 0.602], [0.0, 3.392, 0.602], [0.0, 0.837, 0.602], [0.0, 6.781, 3.01], [0.0, 4.226, 3.01], [0.0, 0.003, 3.01], [0.0, 11.004, 3.01], [-2.085, 3.392, 4.214], [2.085, 7.615, 4.214], [2.085, 3.392, 4.214], [-2.085, 7.615, 4.214], [1.975, 6.75, 6.559], [2.148, 4.194, 6.596], [-2.044, 6.898, 6.676], [-2.002, 4.293, 6.633], [0.082, 3.253, 7.637], [0.1, 10.264, 7.889], [-0.135, 0.725, 7.84], [0.084, 7.655, 8.051], [2.124, 8.34, 9.979], [-3.03, 5.337, 9.994], [-1.342, 10.916, 10.174], [0.407, 3.276, 10.285], [-2.283, 7.84, 10.529], [-0.174, 5.698, 11.61], [2.58, 6.222, 11.806], [-0.218, 8.539, 11.984], [-2.079, 4.249, 12.896], [-0.574, 10.943, 13.544], [2.029, 8.28, 13.915], [-1.796, 5.548, 15.04], [2.128, 5.795, 15.5], [0.102, 9.287, 15.795], [-0.155, 2.361, 15.786], [0.162, 6.891, 17.139], [1.997, 3.475, 16.98], [-2.035, 3.418, 17.404], [0.008, 0.013, 17.072], [-2.027, 5.961, 20.499], [0.066, 2.584, 20.561], [0.022, 9.365, 20.536], [2.128, 6.004, 20.534], [0.056, 11.691, 23.944], [2.117, 8.379, 24.021], [-2.005, 8.258, 23.869], [0.039, 4.916, 23.934]]}, "structure_relaxed_in_r2scan": {"lattice_angstrom": [[4.17, 6.778, 0.0], [-4.17, 6.778, 0.0], [-1.942, 2.2, 40.633]], "species": ["S", "S", "S", "S", "Ca", "Ca", "Ca", "Cd", "S", "S", "S", "Cd", "Cd", "Ca", "Cd", "Ca", "S", "Cd", "S", "Cd", "Cd", "S", "Cd", "S", "Cd", "S", "Cd", "S", "Cd", "S", "Cd", "S", "Cd", "S", "Cd", "S", "Cd", "S", "Cd", "S", "Cd", "S", "Cd", "S", "Cd", "S", "Cd", "S", "Cd", "S", "Cd", "S", "Cd", "Cd", "S", "S", "Ca", "Cd", "Cd", "S", "Cd", "Ca", "S", "S", "S", "Ca", "Ca", "Cd", "S", "S", "S", "Ca", "Ca", "Ca", "Ca", "Ca", "Ca", "Ca", "Ca", "Ca", "Ca", "Ca", "Ca"], "cartesian_positions_angstrom": [[-2.08, 7.184, -15.325], [1.906, 7.234, -15.209], [-0.09, 3.771, -15.223], [-0.098, 10.593, -15.206], [-2.166, 5.002, -13.62], [1.982, 4.99, -13.503], [-0.241, 8.324, -13.505], [-0.842, 1.907, -12.948], [-0.013, 12.821, -12.118], [-0.162, 5.976, -12.041], [-2.086, 9.637, -11.729], [1.979, 8.59, -10.399], [-3.667, 7.718, -10.132], [0.146, 4.168, -10.048], [-0.666, 7.792, -10.144], [-0.196, 11.035, -10.069], [-2.089, 4.197, -8.082], [2.133, 6.965, -8.07], [2.078, 4.288, -7.96], [-2.073, 6.88, -7.916], [-0.027, 3.372, -6.602], [0.017, 0.832, -6.566], [0.018, 10.136, -6.608], [0.043, 7.597, -6.586], [0.0, 0.003, -4.214], [0.0, 11.004, -4.214], [0.0, 6.781, -4.214], [0.0, 4.226, -4.214], [2.085, 3.392, -3.01], [-2.085, 7.615, -3.01], [-2.085, 3.392, -3.01], [2.085, 7.615, -3.01], [-2.085, 6.781, -0.602], [-2.085, 4.226, -0.602], [2.085, 6.781, -0.602], [2.085, 4.226, -0.602], [0.0, 10.169, 0.602], [0.0, 7.615, 0.602], [0.0, 3.392, 0.602], [0.0, 0.837, 0.602], [0.0, 6.781, 3.01], [0.0, 4.226, 3.01], [0.0, 0.003, 3.01], [0.0, 11.004, 3.01], [-2.085, 3.392, 4.214], [2.085, 7.615, 4.214], [2.085, 3.392, 4.214], [-2.085, 7.615, 4.214], [1.993, 6.75, 6.574], [2.15, 4.195, 6.595], [-2.042, 6.886, 6.696], [-2.003, 4.297, 6.604], [0.068, 3.273, 7.658], [0.105, 10.255, 7.911], [-0.123, 0.736, 7.839], [0.091, 7.642, 8.051], [2.104, 8.361, 10.045], [-2.914, 5.243, 9.979], [-1.336, 10.87, 10.215], [0.314, 3.318, 10.26], [-2.371, 7.863, 10.515], [-0.188, 5.724, 11.63], [2.561, 6.187, 11.809], [-0.233, 8.573, 11.957], [-2.11, 4.265, 12.884], [-0.6, 10.933, 13.601], [2.04, 8.285, 13.962], [-1.766, 5.514, 15.065], [2.133, 5.805, 15.531], [0.106, 9.279, 15.787], [-0.131, 2.373, 15.744], [0.156, 6.905, 17.19], [2.004, 3.462, 17.035], [-2.014, 3.385, 17.425], [0.023, 0.042, 17.099], [-2.022, 5.935, 20.497], [0.069, 2.545, 20.584], [0.022, 9.344, 20.564], [2.134, 5.972, 20.533], [0.054, 11.705, 23.882], [2.11, 8.402, 23.965], [-2.002, 8.276, 23.83], [0.039, 4.926, 23.879]]}}], "notes_on_the_results": {"notes": ["in cell 1 the two interfaces together are rich in the semiconductor's anions, as the search could choose among a face's endings and add atoms; a real contact with fewer to draw on could have another barrier", "at electron barriers under 0.18 eV the Fermi level is inside r²SCAN's own conduction band, whose electrons may hold the barrier up", "in its cell the two crystals have mixed, so the interface isn't abrupt: the barrier there is that of the mixed layer found, and not of the contact's own crystal and face, and the interface energy includes the heat of that reaction, as far as this thin cell and short search let it go", "the search could add or remove atoms at the chemical potentials given, as if from a reservoir, and the interface energy includes what that gained; had the two crystals been their only source, with pure elements left over, the same cells would give −4.34 J/m², or less if those elements reacted in turn", "the calculated gap is 0.2 to 0.4 eV narrower than the measured one"]}, "run_times": ["structure search with the learned potential PET-MAD (83 atoms): 458 s on 16 vCPUs (AMD EPYC).", "r²SCAN relaxation in our DFT code (83 atoms): 67 s on 16 vCPUs (AMD EPYC).", "r²SCAN single point in our DFT code (83 atoms): 323 s on 16 vCPUs (AMD EPYC)."]}